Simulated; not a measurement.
{"formula": "Fe3Al", "space_group": "Fm-3m", "property": "dilute substitutional solute", "of": {"solute": "Bi"}, "method": {"name": "r²SCAN supercell, relaxed in a fixed cell and corrected for its strain", "program": "dft", "known_error": "In pure non-magnetic metals, plain r²SCAN missed 22 measured heats of solution by 0.13 eV on average and up to 0.5, 32 changes of volume by 0.6 Å³ and up to 3.8, with transition metals' the worst, and 18 bindings with a vacancy by 0.07 eV and up to 0.2, and all three heats at saturation were 0.3 to 0.7 eV too high; no compound was checked; no magnet was checked in this functional."}, "notes": ["One atom of Bi took the place of one of Al or Fe in a ferromagnetic supercell of 64 atoms that repeats every 10.0 Å, and the atoms were relaxed in the fixed cell. Each of three unlike sites was calculated.", "An element's sites are numbered in the order in which the structure lists them.", "The remaining notes are on the crystal's structure and ground state.", "A real form can lie above another if it is made at high pressure or temperature. DFT can also misrank two forms, as r²SCAN puts rutile above anatase, and hcp Co above bcc.", "r²SCAN puts the magnetic metals Cr, Fe and Co too low in energy beside many of their compounds, so one that has been made can seem unstable, most of all where that element is among its competing phases.", "r²SCAN can give a metal moments that are too large, or that the real one lacks, and can choose the wrong order."], "caution": "The crystal's structure or ground state is in some doubt; see the notes after the results.", "structure": {"cell": {"a": 5.785}, "sites": [["Fe", "4a", 0, 0, 0], ["Fe", "8c", 0.25, 0.25, 0.25], ["Al", "4b", 0.5, 0.5, 0.5]], "relaxed_in": "r²SCAN", "starting_structure": "a calculated one from the Materials Project"}, "values": {"heat_of_solution_from_its_element_eV": null, "heat_of_solution_at_saturation_eV": null, "change_of_volume_Å3_per_solute_atom": null}, "ground_state": {"method": "r²SCAN", "program": "dft", "energy_above_hull_meV_per_atom": 46, "magnetic_order": "ferromagnetic"}, "notes_on_the_results": {"notes": ["With the Bi on Al, a check fails. The crystal itself has a lower form, into which the defect lets it relax. With the atom put back, the supercell of 64 atoms relaxes to 9 meV per atom under the crystal, or 0.57 eV in all. There Al has moved furthest, by 0.21 Å, and to within 0.1 Å the space group is Pnma. In a metal, so small a gain may come from the sampling of k-points. So the numbers below are only as calculated, and none counts as a value.", "Its heat of solution on Al is 2.17 eV, counted from rhombohedral Bi (space group R-3m). By these energies the host lies above a mixture of other phases, and so can't grow in equilibrium. The conditions that those would set stand in for its growth, with a chemical potential, counted from the element at 0 K, of −0.58 eV for Al. The heat would be 2.49 eV on Fe2 and 3.27 eV on Fe1. None of the compounds of Bi that were calculated would form first in that growth, so the heat at saturation is the same. The higher the heat at saturation, the less dissolves. The host lies 41 meV per atom above its competing phases of other formulas, and is taken as level with them for the chemical potentials, which is a convention: setting them by the host and some of those phases could move a heat by many times that much.", "With the Bi on Al, relaxing moves the nearest atoms: 14 Fe by between 0.12 Å inwards and 0.26 Å outwards. The Bi ends 0.20 Å off the site, and as nearest neighbours has 14 Fe at 2.62 to 3.23 Å. By the cell's stress and the host's bulk modulus, each atom of Bi would swell the crystal by 12.1 Å³, or 100% of a mean atom's volume. For the fixed cell's strain, 0.06 eV has been taken off its energy there. For a large misfit, larger cells changed the heats by up to 0.2 eV in our three tests, and may change them by more. The solute is set against the supercell relaxed without it, which lies 0.57 eV under the undistorted crystal. The Bi has next to no moment. It changes the crystal's net moment by −1.05 μB.", "On Fe2 the Bi would change the volume by +16.0 Å³, and has 10 Fe at 2.61 to 2.90 Å and 4 Al at 2.76 Å.", "With the Bi on Fe1, a check fails. The crystal itself has a lower form, into which the defect lets it relax. With the atom put back, the supercell of 64 atoms relaxes to 9 meV per atom under the crystal, or 0.57 eV in all. There Al has moved furthest, by 0.21 Å, and to within 0.1 Å the space group is Pnma. In a metal, so small a gain may come from the sampling of k-points. That bears only on a much dearer site's figure.", "No site between the atoms was calculated. Each cell was relaxed again after the Bi had been pushed 0.3 Å off its place, so that no symmetry could hold it. That lowered the cell's energy by 0.54 eV for the lone Bi on Al and 0.71 eV for the lone Bi on Fe1, and the results above are for those forms. A lower form may still have been missed. Zero-point motion and the entropy of vibrations are left out.", "The remaining notes are on the crystal's structure and ground state.", "The crystal lies 46 meV per atom above another structure of this formula, one from our own calculations in space group R-3m."]}, "run_times": {"this_property": ["Choice of a supercell: 4 s on 16 vCPUs (AMD EPYC).", "r²SCAN single point (4 atoms, 3,456 k-points, spin-polarised): 10 s on 4 vCPUs (AMD EPYC).", "r²SCAN single point, 2 runs (4 atoms, 3,456 k-points, spin-polarised): 11 to 12 s each on 4 vCPUs (AMD EPYC).", "r²SCAN single point, 7 runs (64 atoms, 6×6×6 k-mesh, spin-polarised): 68 s to 13 min each on 16 vCPUs (AMD EPYC), summing to 53 min.", "r²SCAN relaxation in a fixed cell, 11 runs (64 atoms, 3×3×3 k-mesh, spin-polarised): from 27 s (4 steps) to 7.7 min (12 steps) on 16 vCPUs (AMD EPYC), summing to 31 min.", "Together these used 22 vCPU-hours.", "Its runs, timed or not, include those on the perfect crystal, but not any shared ones behind its elements' energies and its competing phases."]}}